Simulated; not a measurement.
{"formula": "RaFe2Se4", "space_group": "I4/m", "property": "magnetocrystalline anisotropy and orbital moments", "method": {"name": "r²SCAN with spin–orbit coupling, in the projected form, by second variation", "program": "dft", "known_error": "On insulators with first-row d³ or high-spin d⁵ ions in our tests, it missed the measured anisotropy by up to 0.35 meV per magnetic atom. On eight of those in the DFT code, second variation missed by up to 0.13 meV, which was half of that crystal's measured value, and gave the wrong sign for one with a tiny anisotropy. r²SCAN has no unique form for spins that can tilt. On 60 random magnets with small cells, in the DFT code but with older PAW data and coarser k-meshes, the spin–orbit part in its multicollinear form, which we trust less, differed from the projected form's by a median of 21%, and had the other sign for 6. In the projected form, second variation came within 10% of self-consistent runs for 56 of the 58 of those that had both."}, "notes": ["With so heavy an element, second variation can be a third off a self-consistent result.", "The anisotropy is for 0 K, and includes the dipolar energy. We haven't tested the orbital moments against measurements.", "The remaining notes are on the crystal's structure and ground state.", "Nearly all the compounds of Ra from which the hull is built are copies of like elements' compounds, so a missing competing phase is likelier than usual.", "Without a U, the gap in r²SCAN+rVV10 of a compound with moments on an open d shell can be several times too narrow.", "r²SCAN+rVV10 can choose the wrong magnetic order, or give one to a crystal that really has none."], "caution": "Some of these results are doubtful; see the notes after them.", "structure": {"cell": {"a": 8.109, "c": 5.511}, "sites": [["Ra", "2a", 0, 0, 0], ["Fe", "4d", 0, 0.5, 0.25], ["Se", "8h", 0.2029, 0.383, 0]], "relaxed_in": "r²SCAN+rVV10", "starting_structure": "a calculated one, made by putting other elements into a structure from the Materials Project or the Crystallography Open Database, with its cell estimated from like compounds, by learned potentials and a fit to DFT's volumes"}, "values": {"anisotropy_constant_MJ_per_m3": -0.24, "anisotropy_energy_meV_per_magnetic_atom": -0.14, "easy_plane_at_right_angles_to": "c", "direction_is_clear_of_the_known_error": false, "orbital_moments_μB": {"spins along c": {"Fe": 0.072}, "spins along a": {"Fe": 0.071}}}, "ground_state": {"method": "r²SCAN+rVV10", "program": "dft", "energy_above_hull_meV_per_atom": 0, "magnetic_order": "antiferromagnetic"}, "notes_on_the_results": {"notes": ["In the calculated order, spins are opposed in all of the Fe–Fe pairs at 2.76 Å. The real crystal's pattern can be another.", "Spin–orbit coupling is added to the collinear state by second variation. In r²SCAN the spin moments within atomic spheres are Fe ±3.24 μB. Without spin–orbit coupling, and on a rough k-mesh, the gap is about 1.3 eV.", "The spins come out lying in the plane at right angles to c. Along c they cost 0.138 meV per magnetic atom more, so K = −0.244 MJ/m³, to within about 0.020 from the k-points and their smearing. In our tests on insulators semilocal functionals have missed by as much as this K, so which direction is easiest is in some doubt.", "In meV per magnetic atom, the energy along a less that along c is made of −0.066 from spin–orbit coupling in second variation and −0.072 from the dipolar fields between the atoms (without a sample's shape). Half the change in each element's spin–orbit energy is Ra +0.025, Fe +0.008, Se −0.093. That splits what two elements cause together equally between them, and would add up to the first part if second order were exact.", "Orbital moments are means over a site's atoms, projected on orthogonalised (Löwdin) atomic orbitals, in second variation, and positive where parallel to the atom's spin.", "The dipolar part is summed over the spin density of the run without spin–orbit coupling. It leaves out each atom's field on itself, taking an atom to be all the points that lie nearest to it.", "In its projected form, r²SCAN sees the spin density only along the direction that is being tested, so a tilt of the spins away from that direction has no exchange field.", "The finest k-mesh has 1,215 points, with a smearing of 0.05 eV. The directions are compared by their free energies at that smearing. The PAW data and the cutoff, of 561 eV, are the defaults of the DFT code."]}, "run_times": {"this_property": ["r²SCAN single point (7 atoms, 45 k-points, spin-polarised): 12 s on 4 vCPUs (Intel Xeon).", "NumPy and SciPy, dipolar sum over the spin density: 6 s on 4 vCPUs (Intel Xeon).", "r²SCAN single point with force-theorem magnetic anisotropy, continued from the converged state, 2 runs (7 atoms, 45 k-points, spin-polarised): 82 s (360-point k-mesh for the non-self-consistent bands) and 2.5 min (1,215-point k-mesh for the non-self-consistent bands) on 4 vCPUs (Intel Xeon).", "Together these used 17 vCPU-minutes."]}}